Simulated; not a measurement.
{"formula": "Fr2NaBiI6", "space_group": "Fm-3m", "property": "electric field gradients and quadrupole couplings", "method": {"name": "r²SCAN+rVV10", "program": "dft", "known_error": "In our tests on 74 crystals, 83 quadrupole couplings of various elements lay typically 10% from the measured ones, and within 25% four times in five, though small ones can be far off."}, "notes": ["The gradients are for atoms at rest. Vzz is the tensor's principal value of largest size. A coupling is the size of eQVzz/h, for the isotope's tabulated quadrupole moment Q (Stone, IAEA, INDC(NDS)-0833, 2021).", "Spin–orbit coupling is left out, which can move the gradients at and beside Bi and I. In our tests it moved some heavy elements' by next to nothing, and Bi's in Bi₂Se₃ by over half.", "The remaining notes are on the crystal's structure and ground state.", "Nearly all the compounds of Fr from which the hull is built are copies of like elements' compounds, so a missing competing phase is likelier than usual.", "Without spin–orbit coupling, the gap in r²SCAN+rVV10 of a compound of Pb, Bi or Po can be far wider than the real one, as it is in PbTe and Bi₂Te₃.", "With spin–orbit coupling a gap in r²SCAN+rVV10 is usually too narrow, so it needn't be nearer the real one than the gap without."], "structure": {"cell": {"a": 12.23}, "sites": [["Fr", "8c", 0.25, 0.25, 0.25], ["Na", "4a", 0, 0, 0], ["Bi", "4b", 0.5, 0.5, 0.5], ["I", "24e", 0.2509, 0, 0]], "relaxed_in": "r²SCAN+rVV10", "starting_structure": "a guess, made by putting other elements into another crystal's structure, with its cell estimated from like compounds, by learned potentials and a fit to DFT's volumes"}, "values": {"sites": {"Fr": {"Vzz_1e21_V_per_m2": 0.0}, "Na": {"Vzz_1e21_V_per_m2": 0.0}, "Bi": {"Vzz_1e21_V_per_m2": 0.0}, "I": {"Vzz_1e21_V_per_m2": 35.8, "asymmetry": 0.0, "Vzz_axis": "along ⟨100⟩ (along its bonds to Bi and Na)", "isotope": "127I", "quadrupole_coupling_size_MHz": 595, "highest_NQR_line_MHz": 179}}}, "ground_state": {"method": "r²SCAN+rVV10", "program": "dft", "energy_above_hull_meV_per_atom": 26, "magnetic_order": "none"}, "notes_on_the_results": {"notes": ["Among the atoms of I, Vzz lies along 3 different directions.", "By Löwdin's projections, I's p orbital along the axis of Vzz holds 1.64 electrons, and the two across it 1.94 each on average. These counts move charge from anions to cations, so they compare only between sites with like neighbours, and to about 0.03 electron. In our tests such counts followed large changes of a gradient, but not always those of about 10%."]}, "run_times": {"this_property": ["r²SCAN+rVV10 single point with electric field gradients (10 atoms, 5×5×5 k-mesh): 31 s on 4 vCPUs (Intel Xeon).", "r²SCAN+rVV10 single point (10 atoms, 5×5×5 k-mesh): 41 s on 4 vCPUs (Intel Xeon).", "Together these used 4.8 vCPU-minutes."]}}